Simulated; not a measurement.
{"formula": "Ba2Cu2ThTe5", "space_group": "C2/m", "property": "effective masses", "method": {"name": "r²SCAN+rVV10 without spin–orbit coupling or phonons, as the bare bands' conductivity masses, averaged over each edge's carriers at 300 K", "program": "The DFT code and BoltzTraP2 26.3.1", "known_error": "We have no test on the bands of thorium, whose masses depend strongly on the functional."}, "notes": ["A carrier's mass is the harmonic mean over directions.", "The distance to the next band is the least at one k-point, among the states within 0.1 eV of the edge.", "In reality an actinide's 5f bands are much changed by spin–orbit coupling and by correlation, which are left out, so the figures for any edge that is made of them are only a rough guide.", "Coordinates of k are in the reciprocal axes of the conventional cell.", "The remaining notes are on the crystal's structure and ground state.", "r²SCAN+rVV10 puts Cu's and Ag's filled d levels too high, so such a compound's gap is typically 0.6 to 1.1 eV too narrow, and can close.", "With spin–orbit coupling a gap in r²SCAN+rVV10 is usually too narrow, so it needn't be nearer the real one than the gap without."], "values": {"electron_mass_mₑ": 0.45, "electron_masses_by_direction_mₑ": {"along b": 0.33, "at 3° from [10−1]": 0.35, "at 20° from [101]": 1.2}, "electron_density_of_states_mass_mₑ": 0.48, "effective_density_of_conduction_states_at_300_K_per_cm3": 8.4e+18, "conduction_bottom_at": "zone-boundary point k = (1, 0, 0)", "distance_to_the_next_conduction_band_eV": 0.89, "hole_mass_mₑ": 0.84, "hole_masses_by_direction_mₑ": {"along b": 0.6, "at 11° from a": 0.82, "at 11° from the normal to the ab plane": 1.4}, "hole_density_of_states_mass_mₑ": 1.3, "effective_density_of_valence_states_at_300_K_per_cm3": 3.8e+19, "valence_top_at": "Γ", "distance_to_the_next_valence_band_eV": 0.0}, "structure": {"cell": {"a": 15.006, "b": 4.496, "c": 10.364, "beta": 115.52}, "sites": [["Ba", "4i", 0.1752, 0, 0.6955], ["Cu", "4i", 0.4508, 0, 0.7168], ["Th", "2a", 0, 0, 0], ["Te", "2d", 0, 0.5, 0.5], ["Te", "4i", 0.1501, 0, 0.3196], ["Te", "4i", 0.3764, 0, 0.0636]], "relaxed_in": "r²SCAN+rVV10", "starting_structure": "a calculated one, made by putting other elements into a structure from the Materials Project or the Crystallography Open Database and relaxing it with the learned potential PET-OMat"}, "ground_state": {"method": "r²SCAN+rVV10", "program": "dft", "energy_above_hull_meV_per_atom": 0, "magnetic_order": "none"}, "notes_on_the_results": {"notes": ["Two bands meet at the valence top, to within 5 meV."]}, "run_times": {"this_property": ["r²SCAN+rVV10 single point with band energies, 6 runs (10 atoms, 81 k-points): from 12 s (bands at 29 k-points) to 43 s (bands at 320 k-points) on 16 vCPUs (Intel Xeon), summing to 2.5 min.", "BoltzTraP2, band interpolation and Boltzmann transport (10 atoms, 4 bands, 559 irreducible k-points): 27 s on 4 vCPUs (Intel Xeon).", "Together these used 42 vCPU-minutes."]}}